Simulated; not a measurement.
{"formula": "TaRuTe4", "space_group": "Pmn2_1", "property": "relaxed structure and formation energy", "method": {"name": "r²SCAN+rVV10", "program": "dft", "known_error": "On layered crystals in our tests, it missed measured formation enthalpies by 0.08 eV per atom and volumes by 1.9% on average. Its competing phases and elements may have used any of our builds. Put on one zero, their energies agreed within 0.13 meV per atom in nine of ten, but about one magnetic run in fifty ended in another state."}, "notes": ["A learned potential took the relaxation's first steps, and DFT finished it. No distortion of lower symmetry was looked for, except any that an order of spins or orbitals brings, so the crystal may be unstable against one.", "The values with spin–orbit coupling rest on a further run, with no atom moved. All the others leave it out.", "The hull is built from a list of measured and predicted phases of these elements, in the same method. Most of those were relaxed by a learned potential and then loosely by DFT, which in a few left the potential's cell as it was.", "In our tests the cohesive energies of 22 transition metals missed by 0.4 eV per atom on average, and a compound carries its elements' errors in proportion.", "The states at the Fermi level are averaged over about 0.1 eV.", "A label such as Ru1 counts that element's sites, in the structure's order.", "The formation energy is relative to hcp Ru, bcc Ta and trigonal Te.", "Our list of phases has no other structure of this formula, so none was compared."], "structure": {"cell": {"a": 3.733, "b": 12.491, "c": 13.365}, "sites": [["Ru", "2a", 0, 0.0362, 0], ["Ru", "2a", 0, 0.2681, 0.4858], ["Ta", "2a", 0, 0.5511, 0.0022], ["Ta", "2a", 0, 0.7809, 0.4871], ["Te", "2a", 0, 0.0739, 0.3946], ["Te", "2a", 0, 0.1692, 0.8436], ["Te", "2a", 0, 0.3418, 0.1025], ["Te", "2a", 0, 0.3987, 0.6456], ["Te", "2a", 0, 0.5718, 0.3901], ["Te", "2a", 0, 0.6892, 0.8487], ["Te", "2a", 0, 0.8419, 0.0897], ["Te", "2a", 0, 0.9224, 0.6369]], "relaxed_in": "r²SCAN+rVV10", "before_relaxation": {"source": "a calculated one from the Materials Project", "space_group": "Pmn2_1", "cell": {"a": 3.768, "b": 12.647, "c": 13.636}, "sites": [["Ru", "2a", 0, 0.0446, 0], ["Ru", "2a", 0, 0.263, 0.4856], ["Ta", "2a", 0, 0.5587, 0.0024], ["Ta", "2a", 0, 0.7753, 0.4869], ["Te", "2a", 0, 0.0659, 0.3981], ["Te", "2a", 0, 0.1752, 0.8447], ["Te", "2a", 0, 0.3489, 0.0997], ["Te", "2a", 0, 0.3916, 0.6442], ["Te", "2a", 0, 0.5659, 0.393], ["Te", "2a", 0, 0.6956, 0.8501], ["Te", "2a", 0, 0.8482, 0.0865], ["Te", "2a", 0, 0.9154, 0.6356]]}}, "values": {"formation_energy_eV_per_atom": -0.394, "energy_above_hull_meV_per_atom": 26, "cohesive_energy_eV_per_atom": 4.57, "band_gap_eV": 0.0, "states_at_fermi_level_per_eV_per_atom": 0.45, "unenhanced_sommerfeld_coefficient_mJ_per_K2_per_mol_of_atoms": 1.06, "density_g_per_cm3": 8.45, "volume_Å3_per_atom": 25.97, "magnetic_order": "none", "formation_energy_with_spin_orbit_eV_per_atom": -0.394, "band_gap_with_spin_orbit_eV": 0.0, "states_at_fermi_level_with_spin_orbit_per_eV_per_atom": 0.41, "dimensions_of_bonding": 2, "is_polar": true, "nearest_neighbours_Å": {"Ru–Te": 2.66, "Ta–Te": 2.67}, "neighbours": {"Ru1 and Ru2": "6 Te at 2.66 to 2.71 Å and 2 Ta at 2.94 to 2.96 Å [RuTe₆ octahedron, angles 77 to 115°]", "Ta1 and Ta2": "6 Te at 2.67 to 2.94 Å and 2 Ru at 2.94 to 2.96 Å [TaTe₆ octahedron, angles 76 to 113°; 1 more Te at 3.82 to 3.86 Å]", "Te1 and Te7": "3 Ru at 2.70 to 2.71 Å", "Te2 and Te4": "1 Ru at 2.67 to 2.69 Å and 2 Ta at 2.75 Å", "Te3 and Te5": "3 Ta at 2.84 to 2.94 Å", "Te6 and Te8": "2 Ru at 2.66 to 2.67 Å and 1 Ta at 2.67 to 2.68 Å"}, "shortest_distances_of_other_pairs_Å": {"Ru–Ru": 3.73, "Ta–Ta": 3.73}, "lowest_mixture_of_other_formulas": [{"formula": "RuTe2", "space_group": "Pnnm", "share_of_atoms": 0.5, "formation_energy_eV_per_atom": -0.413, "structure_is_from": "the Materials Project"}, {"formula": "TaTe2", "space_group": "C2/m", "share_of_atoms": 0.5, "formation_energy_eV_per_atom": -0.428, "structure_is_from": "the Materials Project"}], "energy_above_that_mixture_meV_per_atom": 26}, "notes_on_the_results": {"notes": ["Through its 6 Te, each Ru shares edges with 4 Ru and 2 Ta. Through its 6 Te, each Ta shares edges with 2 Ru and 4 Ta.", "The strongest bonds, judged by their lengths, form layers, and the shortest contact between those is Te–Te at 3.78 Å.", "No lower state came from starting with parallel or opposed spins. The first, coarse run had moments, which died in the relaxation."]}, "run_times": {"relaxation_and_ground_state": ["The learned potential PET-MAD, first guess at the structure, which DFT may not use (24 atoms): 14 s on 4 vCPUs (Intel Xeon).", "r²SCAN+rVV10 single point, 11 runs: from 19 s (24 atoms, 56 k-points, light settings) to 2.2 min (48 atoms, 36 k-points, spin-polarised, light settings) on 16 vCPUs (AMD EPYC), summing to 9.8 min.", "r²SCAN+rVV10 relaxation, 3 runs (24 atoms): from 2.0 min (162 k-points, 6 steps) to 3.5 min (56 k-points, spin-polarised, 9 steps) on 16 vCPUs (AMD EPYC), summing to 8.5 min.", "r²SCAN+rVV10 single point with band energies (24 atoms, 108 k-points, bands at 94 k-points): 94 s on 16 vCPUs (AMD EPYC).", "r²SCAN+rVV10 single point with density of states (24 atoms, 32 k-points, 256-point k-mesh for the density of states): 51 s on 16 vCPUs (AMD EPYC).", "r²SCAN+rVV10+SOC single point with density of states (24 atoms, 32 k-points, 256-point k-mesh for the density of states): 3.0 min on 16 vCPUs (AMD EPYC).", "Together these used 6.4 vCPU-hours."]}}